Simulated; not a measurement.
{"film": "CoSi2", "face": "CoSi₂(110)", "precursor": "CoH(PF3)4", "co_reactants": ["SiH3Cl"], "about": "A calculated cycle of thermal atomic layer deposition (ALD), in growth on one face of the film itself, so it says nothing of nucleation on another material. Its values are calculated, and use a measurement only where they say so. The precursor and the process may never have been tried, and volatility wasn't calculated. * marks an adsorbed species, (g) a gas and (s) a solid. Formulas show which atoms are joined, and no multiple bonds.", "caveat": "In rev-vdW-DF2's tests of this slab with Cl, CO and an adatom, a finer k-mesh than the energies' moved an energy of adsorption by up to 0.03 eV (1.8%), a wider cell (where the site was the same) by 0.02 eV (1.3%), and more held layers by 0.03 eV (1.8%), where the percentages are of those energies' mean size.", "series": ["Thermal ALD on CoSi₂(110) with SiH3Cl, in which the metal's precursor changes", "Thermal ALD on CoSi₂(110) from CoH(PF3)4, in which the co-reactant changes", "Thermal ALD from CoH(PF3)4 and SiH3Cl, in which the film or its face changes"], "conditions": "CoH(PF3)4 at 10 Pa for 2 s, then SiH3Cl at 100 Pa for 10 s, each followed by 5 s in vacuum.", "method": {"slab": "The slab was cut from the crystal at rev-vdW-DF2's lattice (a = 5.349 Å), and is 7.6 Å thick, with its lowest 60% of atoms held and Co and Si outermost. In rev-vdW-DF2 its surface energy is 16% above that of the lowest face that was tried, (111), at chemical potentials midway between those of the film's equilibria with its two neighbouring solids.", "dft": "Plane-wave PAW DFT in our DFT code. Each adsorbed fragment and each step was calculated alone on a slab about 11 to 14 Å wide. Learned potentials proposed poses and paths, and rev-vdW-DF2 gave the structures and the adsorbates' harmonic vibrations. r²SCAN+rVV10, optB88-vdW and RPBE are single points on those. optB88-vdW is close kin to rev-vdW-DF2, so their agreement shows little. RPBE has no dispersion, and can leave a molecule unbound on those structures, which acts as a false barrier to its landing, so its kinetics means little for bulky precursors.", "network": "The steps were listed by rule: the loss of each ligand, the scissions of small fragments, chosen transfers of H and of ligands, and the ways to volatile products. A step outside that list may be faster. A metal complex or silane that any of our cycles doses is taken only in the pose in which it lands, even where a step makes it on the face. Some have a form that is lower by 0.2 to about 2 eV, so such a step can be far too slow.", "rates": "Harmonic transition-state theory, on the adsorbates' own modes less a saddle's lowest, with those under 50 cm⁻¹ raised to that, and ideal gases with their full entropy. There's no tunnelling, and equivalent paths count once. Diffusion and a molecule's landing in its adsorbed state are assumed to have no barrier. An atom joins or leaves a solid, with no barrier, as a bare adatom. On a flat face a lone one usually lies well above the solid, so the last ligand may leave more easily at a real step or island. A metal atom can also do so with one of the face's O, as at a kink, and in a further run with one halogen. Either can give etching, which may or may not be real. Where DFT's layers of a compound film's own elements, or of Al or Zn, gather into islands, atoms also pass straight between those and the solids, which can speed etching as well as growth, though a step's values are a lone adatom's. Other atoms first have to leave theirs.", "simulation": "Our own mean-field rate equations, with 15 sites a nm² and nothing fitted to measurements, ran from the clean face for up to 100 cycles. Residues can go on building up for thousands, so even a growth that isn't marked as still changing may later fall, or stop. By-products never return, one with a metal, Si or B but no C or H leaves no faster than its vapour pressure in that functional allows (where it isn't also a reactant, and the calculated solids and 100 Pa of O2 can make it up; RPBE's is often many powers of ten above the others', and can give false etching), and the face keeps its structure. In a cycle, residues stay on top and block the face, and a solid that their chemical potentials favour is only noted. The precursor was also run by itself, on the steps that all its cycles on this face share, and once more with its metal's carbides, nitrides, oxides and phosphides free to grow and one atomic layer of the film within reach. Any carbon of its own can also become graphite, with no barrier, in a third such run, and in no other. In those three its own O, and its N except on a nitride, are crowded as its other fragments are. No other solid has a surface of its own, so the model can miss the growth of an oxide that ends a real window. The cycles ended sooner only where they repeated exactly, or were very slow to integrate. Any others are marked as still changing if their deposit varied by over 5% plus 0.005 atoms a nm² in the last 30, unless they swing. A swing's mean can depend on the time steps. The metal and each calculated compound of the film's two elements can grow, with no barrier to nucleation or to mixing, though a bare metal atom reaches a compound only through its pure solid, and one atomic layer of the earlier film can react in each cycle, or in the whole of a reactant's run by itself. Many windows rest on that depth. Si or B that nothing takes up stays adsorbed, so its dose limits itself by assumption. Bare foreign adatoms that are under 1e-20 a site name no solid, unless the face also holds islands of them, or bare carbon chains.", "crowding": "A fragment's binding weakens as in DFT's layers of it, or of one with the same two or more atoms other than H, and steeply beyond the densest, which a small cell can make too sharp for a large ligand. Any other, and NH3, is raised by the layer's spreading pressure times its van der Waals footprint, and if it's volatile by at most its binding. Any attraction in DFT's layers is left out, unless single atoms gather into islands. A gas with a calculated vapour pressure counts as volatile above 1e-4 Pa, a sharp switch that can itself start or stop the growth. Only this cycle's own layers lend their curves, so another cycle on this face may crowd the same fragment differently. A molecule that may lie on top of the layer takes almost no room, so one that evaporates slowly can pile up past a layer. A metal complex's saddle is raised as its reactants are, and any other by the mean of its two sides. There are no hydrogen bonds between unlike species, so NH3 and H2O are hindered too much. In 5678 of our rev-vdW-DF2 calculations of a fragment or a saddle in a layer of another, made after this rule was chosen, the mean rise was 0.52 eV, and 0.80 eV by this rule, whose mean error was 0.50 eV (77% of the rises' mean size). 40% of those layers were of O, CO, Cl or F, and 75% on pure metals. A full layer can jam, since a step's products need their whole size in it, which can give a false lack of growth. Growth can be very sensitive to those sizes: making one residue 7% smaller cut one cycle's a hundredfold, and giving fragments that differ only in H their own sizes, in place of one, moved some onsets by over 200 K, in several functionals alike. The model also assumes that H crowds only H, that bare metal atoms crowd only each other, that a co-reactant's own O, N, halogen, Si, B, Al or Zn species crowd only each other (but for O beside a halide or oxide precursor), and that all the rest crowd each other. In DFT's layers those groups do crowd each other. The assumption stands in for a real layer's defects and for reactions on top of it, so the groups' amounts can add up to more than a real face holds. One further run has a single group."}, "checks_against_measurements": ["This model missed our pass mark against published processes (70% of each outcome right, and temperatures within 50 K, better than guessing their median and 75% in order). So did an earlier version, whose cases guided its changes. It ran at its own doses, on flat faces, and is fitted to no case, but wasn't built blind to any. Growth counted, self-limited or not, at any temperature that the paper tried, unless one foreign solid stayed favoured. The figures are rev-vdW-DF2's. Its new cases are too few for a pass. Of 6 processes that grew the metal, it grew it in 3, but all of those are just old cases with one more dose. In 6 that grew an oxide or a nitride, it grew no metal, but nothing else either. For 7 precursors, its temperatures of decomposition were a mean 219 K from the published ones (42% of the absolute temperature; +162 K with its sign), or 120 K (23%; +40 K) if their carbon can become graphite, against 85 K for guessing their median. Many of the published ones are only upper bounds, and one is disputed. On the old cases, which are no test of the changes, it grew the metal in 19 of the 24 that did (RPBE in 4, and rev-vdW-DF2 in 2 if every adsorbate crowds every other), and wrongly in 3 of the 11 that didn't. It was off by 78 K (16%; +58 K) in 18 lowest reported temperatures of growth, against 47 K for guessing, and by 267 K (50%; +255 K) in 8 of decomposition, or 126 K (24%; +37 K) with graphite, against 86 K. Temperatures outside 50 to 650 °C count as those ends, and without graphite 9 of the 15 precursors didn't decompose below 650 °C. Most of the processes that grew the metal burn the ligands of Ru, Rh or Ir, and none confirms the model's growth from a chloride, or of a silicide or an aluminide.", "The model also missed our pass mark on published processes for Co, Cu, Ni, Pt, W and four nitrides, with no silicide or aluminide among them. They were listed beforehand, but the model was then changed after runs on closely related cycles, and a few weren't calculated. In rev-vdW-DF2 it grew the metal in 13 of 15 that did (7 if every adsorbate crowds every other, and 4 in RPBE), though two of those were only a Cu precursor's own decomposition. The count stayed at 13 until more of nitrogen's steps were added, which made it 14, but that came after these results had been seen, so the gain is no test. It grew the metal in just 2 of 12 more that had been set aside as poorer tests. It grew a conducting nitride in 2 of 10 that did, and only from 450 °C. Of 28 that gave an oxide, another nitride or nothing, it wrongly grew the conductor in 11 (4 with that crowding), and nothing in 14. With O₂ or O₃ as the only co-reactant, all 12 processes of Co, Cu, Ni and W really gave oxides, but it gave the metal in 7. It was off by a mean 122 K (23% of the absolute temperature; +89 K with its sign) in 11 lowest reported temperatures of growth, most of all on the nitrides, against 79 K for guessing their median. In 11 temperatures of decomposition, many only bounds and none on Cu or Ni, it was off by 264 K (51%; +264 K), or 135 K (26%; +84 K) with graphite, against 66 K. Those figures count as 650 °C the 2 that didn't grow below that, and the 7 that didn't decompose (1 with graphite).", "Against the tabulated enthalpies of 26 whole reactions of 12 precursors (halides, carbonyls and RuO₄), for each molecule of precursor, the mean absolute error was 1.57 eV (47% of the mean size) in rev-vdW-DF2, 1.59 (47%) in r²SCAN+rVV10, 1.94 (57%) in optB88-vdW and 1.76 (52%) in RPBE. Every one was too far uphill in every method, so the methods' spread doesn't show this error. VASP repeated three of them in all but RPBE, and was a further 0.05 to 0.36 eV uphill (2% to 13% of the error). In rev-vdW-DF2, 93 differences between them of over 0.3 eV (5.1 on average) were 15% off, and 95% had the right sign. So rev-vdW-DF2 missed our pass mark (0.5 eV and 15%). For 3 that burn two precursors' ligands, the mean absolute error was 5.53 eV (8.9% of the mean size) in rev-vdW-DF2, 4.46 (7.1%) in r²SCAN+rVV10, 5.67 (9.1%) in optB88-vdW and 4.88 (7.8%) in RPBE. So rev-vdW-DF2 missed our pass mark (the same).", "Against 15 barriers of small molecules on Ru, Rh, Ir and NiAl, derived from measurements (three are those of functionals that match molecular beams, one of them RPBE), the mean absolute error was 0.41 eV (46% of the mean size) in rev-vdW-DF2, 0.50 (55%) in r²SCAN+rVV10, 0.35 (39%) in optB88-vdW and 0.16 (18%) in RPBE. On average rev-vdW-DF2 put the 7 from the gas 0.56 eV (77%) too low, the 5 splittings on the surface 0.29 eV (31%) too low and the 3 recombinations 0.28 eV (22%) too high. In rev-vdW-DF2, 29 differences between them of over 0.2 eV (0.87 on average) were 58% off, and 86% had the right sign. So rev-vdW-DF2 missed our pass mark (0.2 eV and 25%, with differences under 50% off and 85% right in sign). RPBE met it. Trends between faces are barely tested. No measured case had a halogen, a precursor or a large ligand, or was on Mo or a silicide.", "Against 9 binding energies of H, O and small molecules on Ru, Rh and Ir, derived from measurements, the mean absolute error was 0.33 eV (29% of the mean size) in rev-vdW-DF2, 0.49 (43%) in r²SCAN+rVV10, 0.33 (29%) in optB88-vdW and 0.29 (25%) in RPBE. In rev-vdW-DF2, all of them were too strong. RPBE's error is mostly that of NH₃ and two alkanes, which it binds too weakly or not at all. In rev-vdW-DF2, 7 differences between them of over 0.2 eV (0.61 on average) were 25% off, and 100% had the right sign. So rev-vdW-DF2 missed our pass mark (0.2 eV and 25%, with differences under 50% off and 85% right in sign). Trends between faces are barely tested. No measured case had a halogen, a precursor or a large ligand, or was on Mo or a compound."], "this_network": {"fragments": 60, "steps": {"with a saddle": 71, "with no saddle on their lowest proposed path": 1, "with an estimated top": 3, "dropped, since a fragment of theirs falls apart by itself": 5}, "layers": 11}, "how_steps_are_given": "Each functional's list is the reaction energy and the barrier (electronic, in eV), and log10 of the rate constant per second at 200, 300 and 400 °C. All are for the bare face, and count from reactants that lie apart, so crowding changes them. A rate is the constant times each reactant's coverage, and a landing's is for one site at its dose's pressure. The bonds and the prefactor are rev-vdW-DF2's, and the prefactor goes with the electronic barrier at 300 °C. The lists of fastest steps rank only scissions, chosen transfers and desorption, and not additions or most other reverse steps, which may be faster.", "cycle": {"simulation": "rev-vdW-DF2's at 400 °C", "outcome": "no growth of CoSi2, with solid SiP favoured", "route": "A closed route for one unit of film, which doesn't run at any useful rate. It's pieced together from the commonest steps in any of that simulation's cycles, with a preference for taking up a co-reactant and for ordinary by-products.", "net": {"reaction": "CoH(PF3)4(g) + 4 SiH3Cl(g) → CoSi2(s) + 4 PF3(g) + 2 SiCl2(g) + 13/2 H2(g)", "electronic energy, and free energy at 200, 300 and 400 °C with each gas at 1 bar, in eV": {"rev-vdW-DF2": [2.92, -2.42, -3.41, -4.4], "r²SCAN+rVV10": [4.55, -0.79, -1.78, -2.77], "optB88-vdW": [3.21, -2.13, -3.12, -4.11], "RPBE": [2.74, -2.6, -3.59, -4.58]}, "agreement": "The functionals agree on the sign at 300 °C, where they differ by up to 1.81 eV, or 61% of its mean size.", "by_other_methods": {"about": "Enthalpy at 298 K, partly from measurement. The gases and the solid's free atoms are in each method, in Gaussians, with rev-vdW-DF2's vibrations. The atoms condense by their elements' measured enthalpies of sublimation (CRC Handbook, 2000), and a compound forms from its elements in rev-vdW-DF2. It has no spin–orbit coupling, whose lowering of a heavy atom would put deposition further downhill. No rate or simulation uses it. Against the tabulated enthalpies of 12 reductions of gaseous halides and oxides by H₂, the mean absolute error was 0.46 eV (20% of the mean size) in ωB97M-V, 0.55 (23%) in ωB97M(2) and 0.35 (15%) in CCSD(T). So ωB97M-V missed our pass mark (0.5 eV and 15%). On the 26 reactions by which the slabs' methods were checked, the mean absolute error was 0.72 eV (21% of the mean size) in ωB97M-V, 0.85 (25%) in ωB97M(2) and 0.32 (9.4%) in CCSD(T). On the 3 that burn ligands, the mean absolute error was 1.68 eV (2.7% of the mean size) in ωB97M-V, 1.68 (2.7%) in ωB97M(2) and 0.32 (2.1%) in CCSD(T) (on the 1 that gave a value). No scored case had Rh or Ir. The double hybrid ωB97M(2) can break down on Ni and Co complexes: it gives 4.0 eV for Ni(CO)4 → Ni + 4 CO, over twice CCSD(T)'s 1.9. No scored case had Co.", "enthalpy_at_25_°C_eV": {"ωB97M-V": 1.84, "ωB97M(2)": 5.2}}}, "doses": [{"dose": "CoH(PF3)4", "sum": "CoH(PF3)4(g) + 2 Si* → CoSi2(s) + 4 PF3(g) + 1/2 H2(g)", "steps": [{"step": "CoH(PF3)4(g) → CoH(PF3)4*", "rev-vdW-DF2": [-0.54, 0.0, 3.6, 3.3, 2.8], "r²SCAN+rVV10": [-0.65, 0.0, 3.6, 3.6, 3.5], "optB88-vdW": [-0.75, 0.0, 3.6, 3.6, 3.5], "RPBE": [0.27, 0.27, -4.5, -3.8, -3.3]}, {"step": "CoH(PF3)4* → Co(PF3)4* + H*", "rev-vdW-DF2": [0.33, 0.55, 8.0, 8.8, 9.5], "r²SCAN+rVV10": [0.26, 0.59, 7.5, 8.5, 9.2], "optB88-vdW": [0.31, 0.54, 8.0, 8.9, 9.5], "RPBE": [0.83, 1.01, 3.1, 4.8, 6.0], "bonds_at_the_saddle": "Co–H 2.33 Å", "log10_prefactor": 13.6}, {"step": "Co(PF3)4* → Co(PF3)3* + PF3*", "rev-vdW-DF2": [-2.9, 0.36, 7.2, 7.9, 8.4], "r²SCAN+rVV10": [-3.31, 0.17, 9.3, 9.6, 9.8], "optB88-vdW": [-2.71, 0.45, 6.3, 7.1, 7.7], "RPBE": [-2.54, 0.93, 1.2, 2.9, 4.1], "bonds_at_the_saddle": "Co–P 2.22 Å", "log10_prefactor": 11.1}, {"step": "Co(PF3)3* → Co(PF3)2* + PF3*", "rev-vdW-DF2": [-0.24, 0.82, 3.9, 5.4, 6.5], "r²SCAN+rVV10": [-0.16, 1.01, 1.9, 3.8, 5.1], "optB88-vdW": [-0.28, 0.79, 4.3, 5.7, 6.8], "RPBE": [-0.44, 0.87, 3.4, 5.0, 6.2], "bonds_at_the_saddle": "Co–P 2.17 Å", "log10_prefactor": 12.7}, {"step": "Co(PF3)2* → Co(PF3)* + PF3*", "rev-vdW-DF2": [-1.62, 0.39, 9.0, 9.7, 10.2], "r²SCAN+rVV10": [-1.81, 0.46, 8.2, 9.0, 9.6], "optB88-vdW": [-1.46, 0.45, 8.3, 9.1, 9.7], "RPBE": [-1.59, 0.47, 8.0, 8.9, 9.5], "bonds_at_the_saddle": "Co–P 2.15 Å", "log10_prefactor": 13.1}, {"step": "Co(PF3)* → Co* + PF3*", "rev-vdW-DF2": [-0.19, 0.79, 4.2, 5.7, 6.7], "r²SCAN+rVV10": [-0.12, 0.9, 3.0, 4.7, 5.8], "optB88-vdW": [-0.24, 0.83, 3.8, 5.4, 6.4], "RPBE": [-0.26, 0.84, 3.7, 5.2, 6.3], "bonds_at_the_saddle": "Co–P 2.35 Å", "log10_prefactor": 12.6}, {"step": "PF3* → PF3(g)", "times": "4", "rev-vdW-DF2": [1.46, 1.46, 2.0, 4.5, 6.3], "r²SCAN+rVV10": [1.79, 1.79, -1.5, 1.6, 3.8], "optB88-vdW": [1.47, 1.47, 1.9, 4.4, 6.2], "RPBE": [0.94, 0.94, 7.6, 9.1, 10.1], "log10_prefactor": 17.3}, {"step": "2 H* → H2*", "times": "1/2", "rev-vdW-DF2": [0.13, 0.34, 10.7, 11.4, 11.8], "r²SCAN+rVV10": [0.29, 0.49, 9.2, 10.1, 10.7], "optB88-vdW": [0.09, 0.34, 10.7, 11.4, 11.8], "RPBE": [0.07, 0.31, 11.1, 11.7, 12.1], "bonds_at_the_saddle": "H–H 1.38 Å", "log10_prefactor": 14.4}, {"step": "H2* → H2(g)", "times": "1/2", "rev-vdW-DF2": [0.39, 0.39, 11.3, 11.8, 12.2], "r²SCAN+rVV10": [0.52, 0.52, 9.9, 10.7, 11.2], "optB88-vdW": [0.36, 0.36, 11.6, 12.1, 12.4], "RPBE": [0.22, 0.22, 13.0, 13.1, 13.1], "log10_prefactor": 15.3}, {"step": "Co* → Co(s)", "reaction_energy_eV": {"rev-vdW-DF2": 1.18, "r²SCAN+rVV10": 1.08, "optB88-vdW": 1.07, "RPBE": 1.26}}, {"step": "Co(s) + Si* → CoSi(s)", "reaction_energy_eV": {"rev-vdW-DF2": -1.18, "r²SCAN+rVV10": -0.94, "optB88-vdW": -1.02, "RPBE": -1.03}}, {"step": "CoSi(s) + Si* → CoSi2(s)", "reaction_energy_eV": {"rev-vdW-DF2": -0.18, "r²SCAN+rVV10": -0.16, "optB88-vdW": -0.19, "RPBE": -0.08}}]}, {"dose": "SiH3Cl", "sum": "4 SiH3Cl(g) → 2 SiCl2(g) + 6 H2(g) + 2 Si*", "steps": [{"step": "SiH3Cl(g) → SiH3Cl*", "times": "4", "rev-vdW-DF2": [-0.44, 0.0, 5.0, 5.0, 4.9], "r²SCAN+rVV10": [-0.51, 0.0, 5.0, 5.0, 4.9], "optB88-vdW": [-0.49, 0.0, 5.0, 5.0, 4.9], "RPBE": [0.16, 0.16, 0.3, 0.9, 1.3]}, {"step": "SiH3Cl* → SiH2Cl* + H*, with no saddle by assumption", "times": "4", "note": "Many starts of SiH3Cl* fell apart as they relaxed on the learned potential PET-MAD, so the simulation lets it split and rejoin with no saddle, beside any path that has one. DFT didn't test that.", "reaction_energy_eV": {"rev-vdW-DF2": -0.92, "r²SCAN+rVV10": -1.23, "optB88-vdW": -0.77, "RPBE": -0.81}}, {"step": "SiH2Cl* → SiHCl* + H*", "times": "4", "rev-vdW-DF2": [0.05, 0.11, 12.4, 12.6, 12.7], "r²SCAN+rVV10": [0.01, 0.17, 11.8, 12.1, 12.3], "optB88-vdW": [0.07, 0.11, 12.4, 12.6, 12.7], "RPBE": [0.03, 0.05, 13.0, 13.1, 13.1], "bonds_at_the_saddle": "Si–H 2.24 Å", "log10_prefactor": 13.6}, {"step": "SiHCl* → SiCl* + H*", "times": "4", "rev-vdW-DF2": [-0.46, 0.03, 13.0, 13.0, 13.0], "r²SCAN+rVV10": [-0.69, 0.0, 13.0, 13.1, 13.1], "optB88-vdW": [-0.3, 0.14, 11.8, 12.0, 12.2], "RPBE": [-0.51, 0.0, 13.0, 13.1, 13.1], "bonds_at_the_saddle": "Si–H 2.16 Å", "log10_prefactor": 13.3}, {"step": "SiCl* → Cl* + Si*", "times": "2", "rev-vdW-DF2": [0.43, 0.95, 2.8, 4.5, 5.8], "r²SCAN+rVV10": [0.47, 1.23, -0.3, 2.0, 3.6], "optB88-vdW": [0.31, 0.86, 3.8, 5.4, 6.5], "RPBE": [0.6, 1.21, 0.0, 2.2, 3.8], "bonds_at_the_saddle": "Si–Cl 2.77 Å", "log10_prefactor": 12.9}, {"step": "SiCl* + Cl* → SiCl2*", "times": "2", "rev-vdW-DF2": [0.48, 0.82, 4.3, 5.8, 6.9], "r²SCAN+rVV10": [0.7, 1.01, 2.3, 4.2, 5.5], "optB88-vdW": [0.32, 0.79, 4.6, 6.1, 7.1], "RPBE": [0.48, 0.82, 4.3, 5.8, 6.9], "bonds_at_the_saddle": "Si–Cl 2.61 Å", "log10_prefactor": 13.1}, {"step": "SiCl2* → SiCl2(g)", "times": "2", "rev-vdW-DF2": [2.17, 2.17, -5.4, -1.6, 1.0], "r²SCAN+rVV10": [2.61, 2.61, -10.1, -5.4, -2.2], "optB88-vdW": [2.15, 2.15, -5.2, -1.4, 1.2], "RPBE": [1.51, 1.51, 1.6, 4.2, 6.0], "log10_prefactor": 17.5}, {"step": "2 H* → H2*", "times": "6", "values": "as above"}, {"step": "H2* → H2(g)", "times": "6", "values": "as above"}]}]}, "competing_reactions": {"fastest_steps_of_each_reactant_and_ligand": {"CoH(PF3)4*": [{"step": "CoH(PF3)4* → CoH(PF3)4(g)", "rev-vdW-DF2": [0.54, 0.54, 12.5, 13.1, 13.1], "r²SCAN+rVV10": [0.65, 0.65, 11.3, 12.4, 13.0], "optB88-vdW": [0.75, 0.75, 10.3, 11.5, 12.3], "RPBE": [-0.27, 0.0, 13.0, 13.1, 13.1], "log10_prefactor": 17.9}, {"step": "CoH(PF3)4* → Co(PF3)4* + H*", "values": "as above"}, {"step": "CoH(PF3)4* + H* → Co(PF3)4* + H2*", "rev-vdW-DF2": [0.46, 0.67, 7.2, 8.3, 9.2], "r²SCAN+rVV10": [0.55, 0.9, 4.6, 6.2, 7.4], "optB88-vdW": [0.4, 0.65, 7.4, 8.5, 9.3], "RPBE": [0.9, 0.9, 3.5, 5.3, 6.6], "bonds_at_the_saddle": "Co–H 2.30 Å, H–H 0.91 Å", "log10_prefactor": 14.2}], "SiH3Cl*": [{"step": "SiH3Cl* → SiH3Cl(g)", "rev-vdW-DF2": [0.44, 0.44, 11.3, 11.9, 12.3], "r²SCAN+rVV10": [0.51, 0.51, 10.5, 11.3, 11.7], "optB88-vdW": [0.49, 0.49, 10.8, 11.5, 11.9], "RPBE": [-0.16, 0.0, 13.0, 13.1, 13.1], "log10_prefactor": 15.7}, {"step": "SiH3Cl* → SiH2Cl* + H*", "rev-vdW-DF2": [-0.92, 0.06, 11.6, 11.6, 11.7], "r²SCAN+rVV10": [-1.23, 0.08, 11.4, 11.5, 11.5], "optB88-vdW": [-0.77, 0.05, 11.7, 11.7, 11.8], "RPBE": [-0.81, 0.05, 11.7, 11.7, 11.8], "bonds_at_the_saddle": "Si–H 1.51 Å", "log10_prefactor": 12.2}, {"step": "SiH3Cl* → SiH3* + Cl*", "rev-vdW-DF2": [-0.94, 0.48, 7.8, 8.7, 9.3], "r²SCAN+rVV10": [-1.18, 0.43, 8.3, 9.1, 9.6], "optB88-vdW": [-0.81, 0.56, 7.0, 8.0, 8.7], "RPBE": [-0.76, 0.65, 6.0, 7.2, 8.0], "bonds_at_the_saddle": "Si–Cl 2.19 Å", "log10_prefactor": 12.9}], "PF3*": [{"step": "PF3* → PF2* + F*", "rev-vdW-DF2": [0.03, 0.87, 3.6, 5.1, 6.3], "r²SCAN+rVV10": [0.01, 0.93, 3.0, 4.7, 5.9], "optB88-vdW": [0.02, 0.89, 3.4, 5.0, 6.1], "RPBE": [0.13, 0.99, 2.3, 4.1, 5.4], "bonds_at_the_saddle": "P–F 2.02 Å", "log10_prefactor": 12.8}, {"step": "PF3* → PF3(g)", "values": "as above"}]}, "the_precursor_alone": {"about": "One dose and purge of the precursor on the clean face at 400 °C, in rev-vdW-DF2's simulation.", "gases_given_off_less_taken_up_per_nm2": {"SiF2(g)": 1.4, "PF3(g)": 1.3, "CoH(PF3)4(g)": -0.56, "H2(g)": 0.28}, "left_on_each_nm2": {"Si*": 6.2, "Co*": 3.9, "P*": 0.97, "SiF*": 0.2}, "one_of_its_routes": "CoH(PF3)4(g) → Co* + 4 PF3(g) + 1/2 H2(g)", "steps": [{"step": "CoH(PF3)4(g) → CoH(PF3)4*", "values": "as above"}, {"step": "CoH(PF3)4* → Co(PF3)4* + H*", "values": "as above"}, {"step": "Co(PF3)4* → Co(PF3)3* + PF3*", "values": "as above"}, {"step": "Co(PF3)3* → Co(PF3)2* + PF3*", "values": "as above"}, {"step": "Co(PF3)2* → Co(PF3)* + PF3*", "values": "as above"}, {"step": "Co(PF3)* → Co* + PF3*", "values": "as above"}, {"step": "PF3* → PF3(g)", "times": "4", "values": "as above"}, {"step": "2 H* → H2*", "times": "1/2", "values": "as above"}, {"step": "H2* → H2(g)", "times": "1/2", "values": "as above"}]}, "by_thermodynamics": {"about": "Each reactant's most favourable overall reaction by itself or with the film, whatever its rate, among the calculated solids and this network's gases, by rev-vdW-DF2's free energy at 300 °C.", "CoH(PF3)4": {"reaction": "2 CoSi2(s) + CoH(PF3)4(g) → 2 CoP2(s) + CoSi(s) + 3 SiF4(g) + 1/2 H2(g)", "electronic energy, and free energy at 200, 300 and 400 °C with each gas at 1 bar, in eV": {"rev-vdW-DF2": [-9.94, -11.48, -11.77, -12.06], "r²SCAN+rVV10": [-9.91, -11.46, -11.75, -12.03], "optB88-vdW": [-10.19, -11.74, -12.03, -12.31], "RPBE": [-9.32, -10.87, -11.16, -11.44]}, "agreement": "The functionals agree on the sign at 300 °C, where they differ by up to 0.87 eV, or 7% of its mean size."}, "SiH3Cl": {"reaction": "SiH3Cl(g) → 3/4 Si(s) + 1/4 SiCl4(g) + 3/2 H2(g)", "electronic energy, and free energy at 200, 300 and 400 °C with each gas at 1 bar, in eV": {"rev-vdW-DF2": [-0.21, -0.53, -0.59, -0.65], "r²SCAN+rVV10": [-0.18, -0.5, -0.56, -0.62], "optB88-vdW": [-0.17, -0.5, -0.56, -0.62], "RPBE": [-0.01, -0.33, -0.39, -0.45]}, "agreement": "The functionals agree on the sign at 300 °C, where they differ by up to 0.20 eV, or 38% of its mean size."}}, "decomposition_in_the_gas": {"method": "Single points in Gaussian bases in our DFT code, on PBE0-D3(BJ) structures, for the single steps that a search with the learned potential OrbMol-v2 found likeliest. Saddles have transition-state theory's rates, and bonds that break without one a ceiling, from rejoining at every collision. The rates are for 10 Pa of the vapour in 100 Pa of N2, and are forward ones alone, so less is lost where the products rejoin. Surfaces, chains and routes of several steps aren't counted, and can be far faster. Against 5 measured rates of silanes' and aluminium alkyls' eliminations at high pressure, the rates were off by a mean factor of 18.1 in ωB97M-V, 19.8 in PBE0-D3(BJ) and 86.0 in r²SCAN-D4. As free-energy barriers, in ωB97M-V, 8 differences between them of over 0.2 eV (0.68 on average) were 29% off, and 100% had the right sign. So ωB97M-V missed our pass mark (tenfold, with differences under 50% off and 85% right in sign). No transition metal's rate was checked, nor the slowing at low pressure. These rates aren't in the simulation.", "CoH(PF3)4": {"fastest_at_400_°C": "CoH(PF3)4 → CoH(PF3)3 + PF3", "log10 of a ceiling on the calculated channels' forward rate per second at 200, 300 and 400 °C": {"ωB97M-V": [-0.3, 3.3, 5.7], "PBE0-D3(BJ)": [-1.5, 2.3, 5.0], "r²SCAN-D4": [-3.6, 0.6, 3.5], "ωB97M(2)": [-6.0, -1.4, 1.8], "CCSD(T)": [-2.4, 1.6, 4.3]}}, "SiH3Cl": {"fastest_at_400_°C": "SiH3Cl → SiHCl + H2", "log10 of the calculated channels' forward rate per second at 200, 300 and 400 °C": {"ωB97M-V": [-16.1, -11.2, -7.7], "PBE0-D3(BJ)": [-14.9, -10.2, -6.9], "r²SCAN-D4": [-14.4, -9.8, -6.6], "ωB97M(2)": [-17.2, -12.1, -8.5], "CCSD(T)": [-16.5, -11.5, -8.0]}}}}, "simulated_growth": {"about": "Simulated every 25 °C. Growth is the metal's atoms a nm² in the last cycle, and counts from 0.15. It's unlimited, as in chemical vapour deposition, if it's over 30 or if a dose of the precursor by itself still deposits over a quarter as much after 200 to 1,900 s of it, on the shared steps, which lack any traps or routes that this cycle's add. That deposit may then still be changing, by tenfold or more. What one reactant deposits otherwise is named at about that share, and etching is a net loss of the metal. Such rates assume an endless supply of gas. Self-limited growth needn't be saturated, since the cycle may clear the residues that stop a reactant by itself. A window is where growth is self-limited, the metal's share of the deposit is within 9 at.% of the film's, the precursor doesn't go on depositing with its residues, and no foreign solid is named. One is named only if it's favoured at the end of every dose (in unlimited growth, of the precursor's), among the elements and the incomplete set of compounds, nearly all binary, that were calculated. The face also has to hold over one atom a nm² of each of its foreign elements, even if only in whole ligands, so a solid may be favoured within a window too. Of several, the one that gains most for each of its atoms is named, though another may be more stable. All four functionals put every checked deposition from a halide, a carbonyl or RuO4 too far uphill, by about half of its enthalpy's mean size, so a lack of growth, or etching, may be false even where they agree.", "doubt": "Any metal from the precursor by itself grows at this compound face's rates, though it would soon cover the face, so such growth may be false. Near or below the simulated amounts of SiCl*, DFT's layers rebuild the face or react, so their saturation is unsure, and a real face may go on reacting.", "rev-vdW-DF2": {"outcomes": {"50 to 75 °C": "no growth of CoSi2, with solid SiP favoured", "100 °C": "no growth of CoSi2", "125 to 650 °C": "no growth of CoSi2, with solid SiP favoured"}, "°C": [100, 150, 200, 250, 300, 350, 400], "Co in a cycle": [0, 0, 0, 0, 0.0069, 0.011, 0.015], "Si in a cycle": [0, 0, 0.0056, 0.0089, 0.014, 0.021, 0.03], "Co from the precursor alone": [0, 0, 0, 0.006, 0.0071, 0.0062, 0.011], "still_changing_in_the_last_cycle": "425 to 650 °C", "at_400_°C_where_the_cycles_give_no_growth": {"left_on_each_nm2": {"Si*": 16, "P*": 2.8}, "most_limiting_step": "CoH(PF3)4* → Co(PF3)4* + H*, in the dose and purge of CoH(PF3)4. Its barrier on the bare face is 0.55 eV. Made ten times faster both ways, it raises the growth a few cycles later from 0.015 to 0.12, the most of 18 tried that pile up no residue. Over the last 20 of 200 more cycles the mean growth is 0.037 with that haste, and 0.0092 without."}}, "r²SCAN+rVV10": {"outcomes": {"50 °C": "no growth of CoSi2, with solid SiP favoured", "75 to 200 °C": "no growth of CoSi2", "225 to 650 °C": "no growth of CoSi2, with solid SiP favoured"}, "°C": [100, 150, 200, 250, 300, 350, 400], "Co in a cycle": [0, 0, 0, 0, 0, 0, 0], "Si in a cycle": [0, 0, 0, 0, 0, 0, 0], "Co from the precursor alone": [0.017, 0, 0, 0, 0, 0, 0], "at_400_°C_where_the_cycles_give_no_growth": {"left_on_each_nm2": {"Si*": 16, "P*": 2.7}, "most_limiting_step": "The face is still slowly filling with P, of which the doses remove less than they bring."}}, "optB88-vdW": {"outcomes": {"50 °C": "no growth of CoSi2, with solid SiP favoured", "75 °C": "no growth of CoSi2", "100 to 375 °C": "no growth of CoSi2, with solid SiP favoured", "400 to 525 °C": "no growth of CoSi2", "550 to 625 °C": "self-limited growth", "650 °C": "self-limited growth; the precursor by itself deposits more if its residues can form Co2P"}, "°C": [100, 150, 200, 250, 300, 350, 400], "Co in a cycle": [0, 0, 0, 0, 0.0086, 0.016, 0.033], "Si in a cycle": [0, 0, 0.0053, 0.0097, 0.017, 0.031, 0.066], "Co from the precursor alone": [0, 0, 0, 0.0063, 0.016, 0.029, 0.028], "still_changing_in_the_last_cycle": "275 to 650 °C", "earlier_cycles_that_did_grow_where_the_last_doesn't,_if_ten_or_more": {"275 °C": 10, "300 °C": 13, "325 °C": 16, "350 °C": 22, "375 °C": 27, "400 °C": 34}, "at_400_°C_where_the_cycles_give_no_growth": {"left_on_each_nm2": {"Si*": 15, "P*": 5.0}, "most_limiting_step": "CoH(PF3)4* → Co(PF3)4* + H*, in the dose and purge of CoH(PF3)4. Its barrier on the bare face is 0.54 eV. Made ten times faster both ways, it raises the growth a few cycles later from 0.03 to 0.14, the most of 15 tried that pile up no residue. Over the last 20 of 200 more cycles the mean growth is 0.051 with that haste, and 0.0092 without."}}, "RPBE": {"outcomes": {"50 to 650 °C": "no growth of CoSi2"}, "°C": [100, 150, 200, 250, 300, 350, 400], "Co in a cycle": [0, 0, 0, 0, 0, 0, 0], "Si in a cycle": [0.0077, 0.0078, 0, 0, 0, 0, 0], "Co from the precursor alone": [0, 0, 0, 0, 0, 0, "etches all within reach"], "still_changing_in_the_last_cycle": "100 and 150 °C", "at_400_°C_where_the_cycles_give_no_growth": {"left_on_each_nm2": {"Si*": 15}}}, "rev-vdW-DF2, if every adsorbate crowds every other": {"50 to 650 °C": "no growth of CoSi2"}, "rev-vdW-DF2, if a metal atom can join or leave the film with one halogen, as at a kink": {"50 to 75 °C": "no growth of CoSi2, with solid SiP favoured", "100 °C": "no growth of CoSi2", "125 to 650 °C": "no growth of CoSi2, with solid SiP favoured"}}, "one_simulated_cycle": {"about": "Cycle 100 of rev-vdW-DF2's simulation at 400 °C, on each nm². Only the largest amounts are given.", "doses": [{"dose": "CoH(PF3)4", "gases_given_off_less_taken_up": {"PF3(g)": 0.056, "CoH(PF3)4(g)": -0.015, "H2(g)": 0.0075, "SiF2(g)": 0.0067}, "left_after_its_purge": {"Si*": 16, "P*": 2.8}, "change_in_solids": {}}, {"dose": "SiH3Cl", "gases_given_off_less_taken_up": {"H2(g)": 0.11, "SiH3Cl(g)": -0.075, "SiCl2(g)": 0.037}, "left_after_its_purge": {"Si*": 16, "P*": 2.8}, "change_in_solids": {}}]}, "simulated_window_up_to_400_°C": {"rev-vdW-DF2": "none", "r²SCAN+rVV10": "none", "optB88-vdW": "none", "RPBE": "none", "agreement": "No functional has one.", "rev-vdW-DF2, if every adsorbate crowds every other": "none", "rev-vdW-DF2, if a metal atom can join or leave the film with one halogen, as at a kink": "none"}}